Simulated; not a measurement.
{"formula": "TiSiAs", "space_group": "P4/nmm", "property": "optical response and colour of a metal", "method": {"name": "r²SCAN", "program": "dft", "known_error": "In our tests on 21 metals, its reflectance near 633 nm missed the measured one by 4 percentage points in the median, but by 19 to 28 in copper, TiN and AuAl₂, and in an earlier test by 38 in VN."}, "notes": ["The spectrum is that of independent particles, without local fields or spin–orbit coupling. The free electrons' damping isn't calculated, but taken as 0.1 eV. The transitions between bands are smeared by 0.1 eV, and their lifetimes, which would smooth peaks and dips, are left out.", "A reflectance is a flat surface's at normal incidence, and the colour is that of its mirror reflection in daylight. They and ε are means over polarisations. The film is free-standing and has that mean ε, and the sunlight is AM1.5G. The sphere is far smaller than the wavelength, and a value for a range is a mean over photon energy.", "The lowest plasmon is taken as the first energy at which ε₁ rises through zero with an ε₂ under 2, or under 5 if that zero is sharp. The strongest peak of energy loss can lie far higher. Over 8 eV ε₁ often grazes zero, so the plasmon can be many eV wide, and another zero could have counted. Its energy hasn't been tested against measurement."], "structure": {"origin_choice": 2, "cell": {"a": 3.465, "c": 7.85}, "sites": [["Ti", "2c", 0.25, 0.25, 0.2607], ["Si", "2a", 0.75, 0.25, 0], ["As", "2c", 0.25, 0.25, 0.6158]], "relaxed_in": "r²SCAN", "starting_structure": "a calculated one from the Alexandria database"}, "values": {"unscreened_plasma_energy_of_free_electrons_eV": 4.65, "least_unscreened_plasma_energy_over_polarisations_eV": 2.41, "polarisation_of_plasmon_and_onset": "across c", "lowest_plasmon_eV": 19.48, "interband_onset_eV": null, "reflectance_percent": {"450 nm": 52, "550 nm": 50, "633 nm": 45, "650 nm": 45}, "permittivity_at_633_nm": {"ε1": 16, "ε2": 15}, "interband_ε2": {"0.5 eV": 20, "0.75 eV": 18, "1 eV": 15, "1.25 eV": 13, "1.5 eV": 14, "2 eV": 16, "3 eV": 24, "5 eV": 16}, "colour_CIELAB": {"L*": 76, "a*": -3, "b*": -3, "C*": 4}, "sunlight_absorbed_by_an_opaque_piece_percent": 49, "daylight_through_a_10_nm_film_percent": 19, "width_of_hyperbolic_range_eV": 0.0, "absorption_of_a_small_sphere_in_water_um2_per_um3": {"400 to 700 nm": 7.9, "700 to 1350 nm": 5.8}, "mean_interband_ε2_from_800_to_2500_nm": 15}, "ground_state": {"method": "r²SCAN", "program": "dft", "energy_above_hull_meV_per_atom": 50, "magnetic_order": "none"}, "notes_on_the_results": {"notes": ["The free electrons' plasma energy is 4.65 eV (5.4 across c and 2.4 along c). The plasmon is given for light polarised across c, where the crystal conducts best. That polarisation's ε₁ first rises through zero at 1.22 eV, but with an ε₂ of 14 that is too damped to count as a plasmon. The lowest zero that is sharp, or has little loss, is the plasmon at 19.48 eV.", "Up to 8 eV, the mean ε₂ of the transitions between bands has a local peak of 25 at 2.6 eV. For light polarised across c, the ε₂ of the transitions between bands is already over 1 at 0.3 eV, the lowest energy that is looked at, so no onset is given. A clear window, in which it stays under 1 just above the plasmon, is looked for only where the plasmon lies under 5 eV.", "At 633 nm, depending on the polarisation, it reflects 42% across c and 51% along c, a contrast of 9 points.", "Between 0.5 and 5 eV, a small sphere of it in water absorbs with its most prominent peak at 1.21 eV, where its cross-section for each volume is 6.8 μm² per μm³ and ε is −0.30 + 14i for the polarisation that absorbs most. By 5 eV that cross-section has risen further, to 33. The sphere's plasmon needs ε₁ near −3.5 and a small ε₂.", "From 0.39 eV to 1.21 eV, ε₁ is negative for one polarisation and positive for another, and that is the widest of several such stretches. But to count as hyperbolic it has to be larger in size than ε₂ in both, and no such range is 0.05 eV wide. Within that stretch it comes nearest at 0.81 eV, where ε is −20 + 25i across c and 15 + 18i along c."]}, "run_times": {"this_property": ["r²SCAN single point with independent-particle optics (6 atoms, 648 k-points, 324-point k-mesh for the optics, 71 bands, k·p interpolation between the k-points): 32 s on 4 vCPUs (AMD EPYC)."]}}